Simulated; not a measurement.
{"material": "amorphous Zr₀.₈Mg₀.₂O₁.₅₄N₀.₁₇ on GaN", "family": "amorphous insulators on GaN and silicon carbide", "design": {"channel": "GaN", "host": "Zr", "guest": "Mg", "share": 0.2, "nitrogen": 0.1}, "what": "one periodic stack of amorphous Zr₀.₈Mg₀.₂O₁.₅₄N₀.₁₇ and GaN(0001), with two interfaces", "formula": "Ga120Mg8Zr32H18N128O69", "method": "Quenched from the melt with the learned potential PET-MAD, and partly relaxed in r²SCAN with the channel's inner planes held. The barriers use this stack's line-up, HSE06 edges for the channel, and dielectric-dependent PBE0 edges for the vibrating glass. The channel is two mirrored halves, whose backs are capped with hydrogen and face each other across a gap.", "check_against_measurements": {"summary": "Barriers for holes were compared with 18 photoemission values from three groups, mostly of simple oxides on GaN. A change of insulator within one group's values was 0.63 eV off, against 1.03 eV for predicting no change, but among the metal oxides alone it was hardly better than predicting no change. Barriers for electrons failed the same check (1.6 eV off, no better than no change), and oxynitrides, the interface's own dipole and the other properties are unchecked.", "properties": {"barrier for holes": {"bar": "missed, with an error in a change of 0.63 eV, where 0.5 was allowed and predicting no change gives 1.03", "least_change_taken_as_resolved": "0.65 eV"}}, "failed": {"barrier for electrons": "an error in a change of 1.63 eV, against a bar of 0.50 and 1.60 for predicting no change"}}, "known_limit": "Against 12 measured cases on GaN and SiC, ten of this method's conduction edges were within about 0.8 eV, as often high as low. MgO's was about 3 eV too low, and that of an oxide of Al and Ti 1.5 eV too high. So a change in the barrier for electrons between insulators was no better than predicting none.", "caveats": ["By our own rule, a cell is partly crystallised if its cations' strongest Bragg peak is over half a perfect crystal's. Glassy ones have 0.15 to 0.4 of it, and some lie between.", "The hybrid's gaps of these glasses can miss those of real films by about 2 eV either way. Silica's is 9.9 eV against a measured 8.9 (Afanas'ev and Stesmans, 2000), and MgO's barriers on GaN are 2.3 eV for holes and 0.1 for electrons, against a measured 1.2 and 2.8 (Supardan and colleagues, 2019)."], "against_photoemission": "This very pair wasn't compared. In the check's ZrO₂ on GaN, the insulator's conduction edge over the channel's valence edge is 0.32 eV below one group's measured value, and the barrier for holes is 0.75 eV above one group's measured value. Nitrogen moves the valence edge, and this design may miss by another amount.", "quench_ps": 13.8, "partly_crystallised": false, "strongest_bragg_peak_of_the_cations": 0.363, "barriers_ev": {"electrons": 1.419, "holes": 0.444}, "r2scan_gap_at_one_k_point_ev": 2.204, "largest_force_left_ev_angstrom": 0.073, "structure_from_learned_potential": {"lattice_angstrom": [[9.567, 5.524, 0.0], [-9.567, 5.524, 0.0], [0.0, 0.0, 44.471]], "sites_fractional": [["Ga", 0.0052, 0.5029, 0.6324], ["Ga", 0.1683, 0.8339, 0.6298], ["Ga", 0.0093, 0.0036, 0.6311], ["Ga", 0.1689, 0.3369, 0.6293], ["Ga", 0.3367, 0.6716, 0.6327], ["Ga", 0.3411, 0.1731, 0.6307], ["Ga", 0.5056, 0.5007, 0.6306], ["Ga", 0.6723, 0.8388, 0.6307], ["Ga", 0.5018, 0.0044, 0.6312], ["Ga", 0.676, 0.3384, 0.6282], ["Ga", 0.8379, 0.6702, 0.6319], ["Ga", 0.8379, 0.1708, 0.6304], ["N", 0.1706, 0.6682, 0.6166], ["N", 0.3341, 0.0032, 0.6164], ["N", 0.1722, 0.1705, 0.6165], ["N", 0.3395, 0.5056, 0.6175], ["N", 0.5039, 0.8366, 0.6176], ["N", 0.5069, 0.3369, 0.6154], ["N", 0.671, 0.6707, 0.617], ["N", 0.8408, 0.0039, 0.6171], ["N", 0.6697, 0.1667, 0.6161], ["N", 0.8425, 0.5081, 0.6164], ["N", 0.0027, 0.8358, 0.6165], ["N", 0.0023, 0.3363, 0.6159], ["Ga", 0.167, 0.6662, 0.5728], ["Ga", 0.3334, 0.0005, 0.5726], ["Ga", 0.1673, 0.1668, 0.5725], ["Ga", 0.3346, 0.5015, 0.5729], ["Ga", 0.5001, 0.8334, 0.5731], ["Ga", 0.5005, 0.3337, 0.572], ["Ga", 0.6675, 0.6672, 0.5728], ["Ga", 0.8345, 0.0006, 0.5727], ["Ga", 0.6668, 0.166, 0.5723], ["Ga", 0.8355, 0.5019, 0.5725], ["Ga", 0.0, 0.8334, 0.5726], ["Ga", 1.0, 0.3339, 0.5723], ["N", 0.0, 0.5, 0.5581], ["N", 0.1667, 0.8333, 0.5581], ["N", 0.0, 0.0, 0.5581], ["N", 0.1667, 0.3333, 0.5581], ["N", 0.3333, 0.6667, 0.5581], ["N", 0.3333, 0.1667, 0.5581], ["N", 0.5, 0.5, 0.5581], ["N", 0.6667, 0.8333, 0.5581], ["N", 0.5, 0.0, 0.5581], ["N", 0.6667, 0.3333, 0.5581], ["N", 0.8333, 0.6667, 0.5581], ["N", 0.8333, 0.1667, 0.5581], ["Ga", 0.0, 0.5, 0.5141], ["Ga", 0.1667, 0.8333, 0.5141], ["Ga", 0.0, 0.0, 0.5141], ["Ga", 0.1667, 0.3333, 0.5141], ["Ga", 0.3333, 0.6667, 0.5141], ["Ga", 0.3333, 0.1667, 0.5141], ["Ga", 0.5, 0.5, 0.5141], ["Ga", 0.6667, 0.8333, 0.5141], ["Ga", 0.5, 0.0, 0.5141], ["Ga", 0.6667, 0.3333, 0.5141], ["Ga", 0.8333, 0.6667, 0.5141], ["Ga", 0.8333, 0.1667, 0.5141], ["N", 0.1667, 0.6667, 0.4997], ["N", 0.3333, 1.0, 0.4997], ["N", 0.1667, 0.1667, 0.4997], ["N", 0.3333, 0.5, 0.4997], ["N", 0.5, 0.8333, 0.4997], ["N", 0.5, 0.3333, 0.4997], ["N", 0.6667, 0.6667, 0.4997], ["N", 0.8333, 1.0, 0.4997], ["N", 0.6667, 0.1667, 0.4997], ["N", 0.8333, 0.5, 0.4997], ["N", 0.0, 0.8333, 0.4997], ["N", 1.0, 0.3333, 0.4997], ["Ga", 0.1667, 0.6667, 0.4557], ["Ga", 0.3333, 1.0, 0.4557], ["Ga", 0.1667, 0.1667, 0.4557], ["Ga", 0.3333, 0.5, 0.4557], ["Ga", 0.5, 0.8333, 0.4557], ["Ga", 0.5, 0.3333, 0.4557], ["Ga", 0.6667, 0.6667, 0.4557], ["Ga", 0.8333, 1.0, 0.4557], ["Ga", 0.6667, 0.1667, 0.4557], ["Ga", 0.8333, 0.5, 0.4557], ["Ga", 0.0, 0.8333, 0.4557], ["Ga", 1.0, 0.3333, 0.4557], ["N", 0.0, 0.5, 0.4413], ["N", 0.1667, 0.8333, 0.4413], ["N", 0.0, 0.0, 0.4413], ["N", 0.1667, 0.3333, 0.4413], ["N", 0.3333, 0.6667, 0.4413], ["N", 0.3333, 0.1667, 0.4413], ["N", 0.5, 0.5, 0.4413], ["N", 0.6667, 0.8333, 0.4413], ["N", 0.5, 0.0, 0.4413], ["N", 0.6667, 0.3333, 0.4413], ["N", 0.8333, 0.6667, 0.4413], ["N", 0.8333, 0.1667, 0.4413], ["Ga", 0.0, 0.5, 0.3973], ["Ga", 0.1667, 0.8333, 0.3973], ["Ga", 0.0, 0.0, 0.3973], ["Ga", 0.1667, 0.3333, 0.3973], ["Ga", 0.3333, 0.6667, 0.3973], ["Ga", 0.3333, 0.1667, 0.3973], ["Ga", 0.5, 0.5, 0.3973], ["Ga", 0.6667, 0.8333, 0.3973], ["Ga", 0.5, 0.0, 0.3973], ["Ga", 0.6667, 0.3333, 0.3973], ["Ga", 0.8333, 0.6667, 0.3973], ["Ga", 0.8333, 0.1667, 0.3973], ["N", 0.1667, 0.6667, 0.3829], ["N", 0.3333, 1.0, 0.3829], ["N", 0.1667, 0.1667, 0.3829], ["N", 0.3333, 0.5, 0.3829], ["N", 0.5, 0.8333, 0.3829], ["N", 0.5, 0.3333, 0.3829], ["N", 0.6667, 0.6667, 0.3829], ["N", 0.8333, 1.0, 0.3829], ["N", 0.6667, 0.1667, 0.3829], ["N", 0.8333, 0.5, 0.3829], ["N", 0.0, 0.8333, 0.3829], ["N", 1.0, 0.3333, 0.3829], ["H", 0.3333, 1.0, 0.36], ["H", 0.1667, 0.1667, 0.36], ["H", 0.3333, 0.5, 0.36], ["H", 0.5, 0.8333, 0.36], ["H", 0.6667, 0.6667, 0.36], ["H", 0.6667, 0.1667, 0.36], ["H", 0.8333, 0.5, 0.36], ["H", 0.0, 0.8333, 0.36], ["H", 1.0, 0.3333, 0.36], ["Ga", 0.9972, 0.5, 0.001], ["Ga", 0.1651, 0.8301, 0.9997], ["Ga", 0.003, 0.9969, 0.9988], ["Ga", 0.1618, 0.3302, 0.0017], ["Ga", 0.3306, 0.6658, 0.001], ["Ga", 0.3304, 0.1692, 0.0007], ["Ga", 0.4982, 0.5003, 0.0005], ["Ga", 0.6652, 0.8338, 0.0077], ["Ga", 0.4961, 0.0039, 0.9975], ["Ga", 0.6611, 0.3367, 0.9972], ["Ga", 0.8321, 0.6677, 0.0006], ["Ga", 0.8248, 0.1649, 0.9974], ["N", 0.1657, 0.6661, 0.0152], ["N", 0.3297, 0.9996, 0.0135], ["N", 0.1619, 0.1644, 0.015], ["N", 0.3306, 0.4987, 0.0146], ["N", 0.4986, 0.8369, 0.0138], ["N", 0.4971, 0.3354, 0.0149], ["N", 0.665, 0.6666, 0.0153], ["N", 0.8351, 0.0009, 0.0129], ["N", 0.6614, 0.169, 0.0131], ["N", 0.8284, 0.4998, 0.0138], ["N", 0.9994, 0.8313, 0.0146], ["N", 0.9935, 0.3286, 0.0144], ["Ga", 0.1661, 0.6666, 0.0587], ["Ga", 0.333, 0.9999, 0.0578], ["Ga", 0.1665, 0.1663, 0.0586], ["Ga", 0.333, 0.4995, 0.0585], ["Ga", 0.4981, 0.8344, 0.0589], ["Ga", 0.5003, 0.3333, 0.0584], ["Ga", 0.6666, 0.665, 0.0596], ["Ga", 0.8363, 0.0029, 0.0585], ["Ga", 0.666, 0.1675, 0.0573], ["Ga", 0.8321, 0.4991, 0.058], ["Ga", 0.0004, 0.8333, 0.0583], ["Ga", 0.999, 0.3326, 0.0582], ["N", 0.0, 0.5, 0.0728], ["N", 0.1667, 0.8333, 0.0728], ["N", 0.0, 0.0, 0.0728], ["N", 0.1667, 0.3333, 0.0728], ["N", 0.3333, 0.6667, 0.0728], ["N", 0.3333, 0.1667, 0.0728], ["N", 0.5, 0.5, 0.0728], ["N", 0.6667, 0.8333, 0.0728], ["N", 0.5, 0.0, 0.0728], ["N", 0.6667, 0.3333, 0.0728], ["N", 0.8333, 0.6667, 0.0728], ["N", 0.8333, 0.1667, 0.0728], ["Ga", 0.0, 0.5, 0.1168], ["Ga", 0.1667, 0.8333, 0.1168], ["Ga", 0.0, 0.0, 0.1168], ["Ga", 0.1667, 0.3333, 0.1168], ["Ga", 0.3333, 0.6667, 0.1168], ["Ga", 0.3333, 0.1667, 0.1168], ["Ga", 0.5, 0.5, 0.1168], ["Ga", 0.6667, 0.8333, 0.1168], ["Ga", 0.5, 0.0, 0.1168], ["Ga", 0.6667, 0.3333, 0.1168], ["Ga", 0.8333, 0.6667, 0.1168], ["Ga", 0.8333, 0.1667, 0.1168], ["N", 0.1667, 0.6667, 0.1312], ["N", 0.3333, 1.0, 0.1312], ["N", 0.1667, 0.1667, 0.1312], ["N", 0.3333, 0.5, 0.1312], ["N", 0.5, 0.8333, 0.1312], ["N", 0.5, 0.3333, 0.1312], ["N", 0.6667, 0.6667, 0.1312], ["N", 0.8333, 1.0, 0.1312], ["N", 0.6667, 0.1667, 0.1312], ["N", 0.8333, 0.5, 0.1312], ["N", 0.0, 0.8333, 0.1312], ["N", 1.0, 0.3333, 0.1312], ["Ga", 0.1667, 0.6667, 0.1752], ["Ga", 0.3333, 1.0, 0.1752], ["Ga", 0.1667, 0.1667, 0.1752], ["Ga", 0.3333, 0.5, 0.1752], ["Ga", 0.5, 0.8333, 0.1752], ["Ga", 0.5, 0.3333, 0.1752], ["Ga", 0.6667, 0.6667, 0.1752], ["Ga", 0.8333, 1.0, 0.1752], ["Ga", 0.6667, 0.1667, 0.1752], ["Ga", 0.8333, 0.5, 0.1752], ["Ga", 0.0, 0.8333, 0.1752], ["Ga", 1.0, 0.3333, 0.1752], ["N", 0.0, 0.5, 0.1896], ["N", 0.1667, 0.8333, 0.1896], ["N", 0.0, 0.0, 0.1896], ["N", 0.1667, 0.3333, 0.1896], ["N", 0.3333, 0.6667, 0.1896], ["N", 0.3333, 0.1667, 0.1896], ["N", 0.5, 0.5, 0.1896], ["N", 0.6667, 0.8333, 0.1896], ["N", 0.5, 0.0, 0.1896], ["N", 0.6667, 0.3333, 0.1896], ["N", 0.8333, 0.6667, 0.1896], ["N", 0.8333, 0.1667, 0.1896], ["Ga", 0.0, 0.5, 0.2336], ["Ga", 0.1667, 0.8333, 0.2336], ["Ga", 0.0, 0.0, 0.2336], ["Ga", 0.1667, 0.3333, 0.2336], ["Ga", 0.3333, 0.6667, 0.2336], ["Ga", 0.3333, 0.1667, 0.2336], ["Ga", 0.5, 0.5, 0.2336], ["Ga", 0.6667, 0.8333, 0.2336], ["Ga", 0.5, 0.0, 0.2336], ["Ga", 0.6667, 0.3333, 0.2336], ["Ga", 0.8333, 0.6667, 0.2336], ["Ga", 0.8333, 0.1667, 0.2336], ["N", 0.1667, 0.6667, 0.248], ["N", 0.3333, 1.0, 0.248], ["N", 0.1667, 0.1667, 0.248], ["N", 0.3333, 0.5, 0.248], ["N", 0.5, 0.8333, 0.248], ["N", 0.5, 0.3333, 0.248], ["N", 0.6667, 0.6667, 0.248], ["N", 0.8333, 1.0, 0.248], ["N", 0.6667, 0.1667, 0.248], ["N", 0.8333, 0.5, 0.248], ["N", 0.0, 0.8333, 0.248], ["N", 1.0, 0.3333, 0.248], ["H", 0.3333, 1.0, 0.2709], ["H", 0.1667, 0.1667, 0.2709], ["H", 0.3333, 0.5, 0.2709], ["H", 0.5, 0.8333, 0.2709], ["H", 0.6667, 0.6667, 0.2709], ["H", 0.6667, 0.1667, 0.2709], ["H", 0.8333, 0.5, 0.2709], ["H", 0.0, 0.8333, 0.2709], ["H", 1.0, 0.3333, 0.2709], ["O", 0.9961, 0.7893, 0.8465], ["O", 0.9465, 0.4991, 0.8507], ["Zr", 0.6405, 0.1139, 0.7543], ["O", 0.8505, 0.6183, 0.9039], ["Zr", 0.0024, 0.7995, 0.9301], ["O", 0.6959, 0.8502, 0.6732], ["O", 0.8955, 0.3591, 0.8989], ["Mg", 0.8744, 0.3718, 0.8127], ["O", 0.7006, 0.3459, 0.6689], ["O", 0.4832, 0.6018, 0.902], ["Zr", 0.3243, 0.4958, 0.9338], ["N", 0.2748, 0.4112, 0.7258], ["O", 0.7936, 0.877, 0.8422], ["O", 0.6668, 0.2543, 0.7233], ["Zr", 0.772, 0.047, 0.8153], ["O", 0.2429, 0.3894, 0.8464], ["O", 0.5719, 0.7182, 0.7337], ["O", 0.028, 0.0115, 0.6741], ["N", 0.1889, 0.5387, 0.9103], ["Mg", 0.7567, 0.8793, 0.7568], ["Zr", 0.5668, 0.3163, 0.8072], ["O", 0.0666, 0.5161, 0.7968], ["O", 0.6162, 0.2038, 0.9036], ["Zr", 0.6679, 0.5984, 0.9269], ["Zr", 0.4286, 0.9365, 0.8155], ["O", 0.7875, 0.753, 0.7847], ["Zr", 0.7584, 0.4045, 0.878], ["O", 0.7419, 0.0045, 0.8936], ["O", 0.2465, 0.6732, 0.7308], ["Zr", 0.1731, 0.4976, 0.7006], ["O", 0.2913, 0.086, 0.9058], ["O", 0.8253, 0.6933, 0.9591], ["O", 0.5928, 0.5, 0.7879], ["O", 0.6851, 0.2931, 0.8404], ["Zr", 0.9767, 0.8908, 0.8081], ["O", 0.9973, 0.49, 0.9605], ["O", 0.1542, 0.8016, 0.958], ["Zr", 0.3298, 0.8604, 0.698], ["O", 0.0127, 0.7303, 0.7912], ["N", 0.814, 0.2016, 0.7845], ["Zr", 0.0148, 0.8161, 0.7038], ["O", 0.538, 0.5014, 0.6721], ["O", 0.6066, 0.9104, 0.7826], ["O", 0.3728, 0.2762, 0.7834], ["Zr", 0.9779, 0.3308, 0.9374], ["O", 0.9083, 0.023, 0.7878], ["Mg", 0.1702, 0.9515, 0.8723], ["O", 0.1595, 0.3271, 0.9588], ["O", 0.1518, 0.8172, 0.6718], ["Zr", 0.7896, 0.5859, 0.7629], ["O", 0.3635, 0.2119, 0.6717], ["Zr", 0.1612, 0.1445, 0.9273], ["Zr", 0.9855, 0.2285, 0.7581], ["Zr", 0.5865, 0.807, 0.8765], ["O", 0.3252, 0.1922, 0.96], ["O", 0.0197, 0.9566, 0.9009], ["O", 0.3192, 0.6792, 0.6748], ["Zr", 0.6409, 0.0599, 0.9252], ["O", 0.412, 0.2844, 0.8408], ["O", 0.7294, 0.7666, 0.9006], ["Mg", 0.3095, 0.0832, 0.7594], ["O", 0.5114, 0.5418, 0.9595], ["N", 0.4948, 0.1126, 0.7873], ["O", 0.4692, 0.996, 0.6717], ["Zr", 0.0808, 0.4209, 0.8728], ["N", 0.6342, 0.5036, 0.7278], ["O", 0.8435, 0.1668, 0.6725], ["O", 0.6642, 0.5459, 0.8491], ["O", 0.3851, 0.2403, 0.7283], ["Zr", 0.2713, 0.751, 0.925], ["O", 0.0881, 0.0621, 0.8448], ["Zr", 0.2219, 0.2327, 0.7009], ["O", 0.4909, 0.643, 0.844], ["Zr", 0.4725, 0.2435, 0.9259], ["O", 0.1744, 0.3443, 0.6709], ["O", 0.1603, 0.0317, 0.7906], ["O", 0.2683, 0.8982, 0.8418], ["O", 0.3429, 0.3388, 0.9113], ["O", 0.3367, 0.6653, 0.9597], ["Mg", 0.1098, 0.6665, 0.7618], ["O", 0.4743, 0.9338, 0.7335], ["Mg", 0.8222, 0.7209, 0.8676], ["O", 0.0434, 0.1271, 0.7258], ["Mg", 0.8426, 0.3285, 0.6946], ["N", 0.302, 0.7513, 0.7939], ["O", 0.0121, 0.4817, 0.6733], ["Zr", 0.4321, 0.7552, 0.7572], ["N", 0.0557, 0.2334, 0.9023], ["Zr", 0.6648, 0.6708, 0.6979], ["O", 0.9172, 0.1997, 0.8449], ["O", 0.1405, 0.7875, 0.9007], ["Mg", 0.6284, 0.658, 0.8137], ["Zr", 0.2232, 0.2163, 0.8163], ["O", 0.2086, 0.9267, 0.7257], ["O", 0.5896, 0.422, 0.899], ["Zr", 0.4573, 0.4603, 0.8664], ["Zr", 0.8614, 0.0212, 0.6952], ["O", 0.5822, 0.9447, 0.8421], ["O", 0.4692, 0.8524, 0.9055], ["N", 0.8064, 0.1559, 0.9551], ["O", 0.8436, 0.6904, 0.6741], ["Zr", 0.102, 0.6935, 0.8294], ["O", 0.6251, 0.3529, 0.9574], ["O", 0.2121, 0.6058, 0.849], ["O", 0.993, 0.3678, 0.7276], ["O", 0.484, 0.0002, 0.9559], ["Zr", 0.937, 0.0677, 0.8756], ["Zr", 0.5562, 0.3293, 0.6976], ["O", 0.0343, 0.9854, 0.9581], ["O", 0.8484, 0.837, 0.7215], ["O", 0.785, 0.055, 0.7341], ["O", 0.1461, 0.3191, 0.7908], ["Zr", 0.4403, 0.4384, 0.7525], ["Zr", 0.2514, 0.5309, 0.8101], ["O", 0.7688, 0.4266, 0.7863], ["O", 0.9598, 0.6555, 0.7329], ["O", 0.4126, 0.5801, 0.7815]]}, "structure_after_r2scan": {"lattice_angstrom": [[9.567, 5.524, 0.0], [-9.567, 5.524, 0.0], [0.0, 0.0, 44.471]], "sites_fractional": [["Ga", 0.0041, 0.5007, 0.6325], ["Ga", 0.1668, 0.8319, 0.6302], ["Ga", 0.0083, 0.0022, 0.6313], ["Ga", 0.1678, 0.3348, 0.6295], ["Ga", 0.3352, 0.6695, 0.6326], ["Ga", 0.3401, 0.1712, 0.6307], ["Ga", 0.5051, 0.4993, 0.6308], ["Ga", 0.6714, 0.8366, 0.6308], ["Ga", 0.5003, 0.0018, 0.6313], ["Ga", 0.6745, 0.3364, 0.6285], ["Ga", 0.8367, 0.6685, 0.6322], ["Ga", 0.8365, 0.1685, 0.6305], ["N", 0.1693, 0.6665, 0.6166], ["N", 0.3328, 0.0011, 0.6165], ["N", 0.1716, 0.1691, 0.6165], ["N", 0.3385, 0.5036, 0.6176], ["N", 0.503, 0.8346, 0.6175], ["N", 0.5061, 0.3354, 0.6154], ["N", 0.6705, 0.6691, 0.6169], ["N", 0.8397, 0.0021, 0.617], ["N", 0.6685, 0.1649, 0.6162], ["N", 0.8413, 0.5062, 0.6166], ["N", 0.0016, 0.8344, 0.6166], ["N", 0.0014, 0.3343, 0.6159], ["Ga", 0.1668, 0.6662, 0.5729], ["Ga", 0.3331, 0.0003, 0.5727], ["Ga", 0.1673, 0.1668, 0.5726], ["Ga", 0.3345, 0.5013, 0.5731], ["Ga", 0.5001, 0.8333, 0.5732], ["Ga", 0.5006, 0.3337, 0.5722], ["Ga", 0.6676, 0.667, 0.573], ["Ga", 0.8345, 0.0005, 0.5729], ["Ga", 0.6667, 0.1659, 0.5725], ["Ga", 0.8354, 0.5019, 0.5728], ["Ga", 0.9999, 0.8333, 0.5728], ["Ga", 0.9999, 0.3338, 0.5725], ["N", 0.0, 0.5, 0.5581], ["N", 0.1667, 0.8333, 0.5581], ["N", 0.0, 0.0, 0.5581], ["N", 0.1667, 0.3333, 0.5581], ["N", 0.3333, 0.6667, 0.5581], ["N", 0.3333, 0.1667, 0.5581], ["N", 0.5, 0.5, 0.5581], ["N", 0.6667, 0.8333, 0.5581], ["N", 0.5, 0.0, 0.5581], ["N", 0.6667, 0.3333, 0.5581], ["N", 0.8333, 0.6667, 0.5581], ["N", 0.8333, 0.1667, 0.5581], ["Ga", 0.0, 0.5, 0.5141], ["Ga", 0.1667, 0.8333, 0.5141], ["Ga", 0.0, 0.0, 0.5141], ["Ga", 0.1667, 0.3333, 0.5141], ["Ga", 0.3333, 0.6667, 0.5141], ["Ga", 0.3333, 0.1667, 0.5141], ["Ga", 0.5, 0.5, 0.5141], ["Ga", 0.6667, 0.8333, 0.5141], ["Ga", 0.5, 0.0, 0.5141], ["Ga", 0.6667, 0.3333, 0.5141], ["Ga", 0.8333, 0.6667, 0.5141], ["Ga", 0.8333, 0.1667, 0.5141], ["N", 0.1667, 0.6667, 0.4997], ["N", 0.3333, 1.0, 0.4997], ["N", 0.1667, 0.1667, 0.4997], ["N", 0.3333, 0.5, 0.4997], ["N", 0.5, 0.8333, 0.4997], ["N", 0.5, 0.3333, 0.4997], ["N", 0.6667, 0.6667, 0.4997], ["N", 0.8333, 1.0, 0.4997], ["N", 0.6667, 0.1667, 0.4997], ["N", 0.8333, 0.5, 0.4997], ["N", 0.0, 0.8333, 0.4997], ["N", 1.0, 0.3333, 0.4997], ["Ga", 0.1667, 0.6667, 0.4557], ["Ga", 0.3333, 1.0, 0.4557], ["Ga", 0.1667, 0.1667, 0.4557], ["Ga", 0.3333, 0.5, 0.4557], ["Ga", 0.5, 0.8333, 0.4557], ["Ga", 0.5, 0.3333, 0.4557], ["Ga", 0.6667, 0.6667, 0.4557], ["Ga", 0.8333, 1.0, 0.4557], ["Ga", 0.6667, 0.1667, 0.4557], ["Ga", 0.8333, 0.5, 0.4557], ["Ga", 0.0, 0.8333, 0.4557], ["Ga", 1.0, 0.3333, 0.4557], ["N", 0.0, 0.5, 0.4413], ["N", 0.1667, 0.8333, 0.4413], ["N", 0.0, 0.0, 0.4413], ["N", 0.1667, 0.3333, 0.4413], ["N", 0.3333, 0.6667, 0.4413], ["N", 0.3333, 0.1667, 0.4413], ["N", 0.5, 0.5, 0.4413], ["N", 0.6667, 0.8333, 0.4413], ["N", 0.5, 0.0, 0.4413], ["N", 0.6667, 0.3333, 0.4413], ["N", 0.8333, 0.6667, 0.4413], ["N", 0.8333, 0.1667, 0.4413], ["Ga", 0.0, 0.5, 0.3973], ["Ga", 0.1667, 0.8333, 0.3973], ["Ga", 0.0, 0.0, 0.3973], ["Ga", 0.1667, 0.3333, 0.3973], ["Ga", 0.3333, 0.6667, 0.3973], ["Ga", 0.3333, 0.1667, 0.3973], ["Ga", 0.5, 0.5, 0.3973], ["Ga", 0.6667, 0.8333, 0.3973], ["Ga", 0.5, 0.0, 0.3973], ["Ga", 0.6667, 0.3333, 0.3973], ["Ga", 0.8333, 0.6667, 0.3973], ["Ga", 0.8333, 0.1667, 0.3973], ["N", 0.1667, 0.6667, 0.3829], ["N", 0.3333, 1.0, 0.3829], ["N", 0.1667, 0.1667, 0.3829], ["N", 0.3333, 0.5, 0.3829], ["N", 0.5, 0.8333, 0.3829], ["N", 0.5, 0.3333, 0.3829], ["N", 0.6667, 0.6667, 0.3829], ["N", 0.8333, 1.0, 0.3829], ["N", 0.6667, 0.1667, 0.3829], ["N", 0.8333, 0.5, 0.3829], ["N", 0.0, 0.8333, 0.3829], ["N", 1.0, 0.3333, 0.3829], ["H", 0.3333, 1.0, 0.36], ["H", 0.1667, 0.1667, 0.36], ["H", 0.3333, 0.5, 0.36], ["H", 0.5, 0.8333, 0.36], ["H", 0.6667, 0.6667, 0.36], ["H", 0.6667, 0.1667, 0.36], ["H", 0.8333, 0.5, 0.36], ["H", 0.0, 0.8333, 0.36], ["H", 1.0, 0.3333, 0.36], ["Ga", 0.9964, 0.4981, 0.0006], ["Ga", 0.1636, 0.8278, 0.9995], ["Ga", 0.0022, 0.9948, 0.9987], ["Ga", 0.1604, 0.3278, 0.0015], ["Ga", 0.3296, 0.6637, 0.0007], ["Ga", 0.3295, 0.1672, 0.0006], ["Ga", 0.4971, 0.4982, 0.0004], ["Ga", 0.6646, 0.8322, 0.0073], ["Ga", 0.4948, 0.0022, 0.9974], ["Ga", 0.6599, 0.3344, 0.997], ["Ga", 0.8308, 0.6658, 0.0005], ["Ga", 0.8228, 0.1622, 0.9973], ["N", 0.1649, 0.6641, 0.0151], ["N", 0.3284, 0.9975, 0.0135], ["N", 0.1612, 0.1627, 0.0151], ["N", 0.3293, 0.4967, 0.0145], ["N", 0.4977, 0.8351, 0.0138], ["N", 0.4962, 0.3336, 0.015], ["N", 0.6639, 0.6649, 0.0154], ["N", 0.8345, 0.9991, 0.0131], ["N", 0.6602, 0.1671, 0.0132], ["N", 0.8278, 0.4981, 0.0137], ["N", 0.9984, 0.8291, 0.0147], ["N", 0.9925, 0.3266, 0.0144], ["Ga", 0.166, 0.6665, 0.0585], ["Ga", 0.3328, 0.9997, 0.0577], ["Ga", 0.1663, 0.1663, 0.0585], ["Ga", 0.3328, 0.4993, 0.0584], ["Ga", 0.498, 0.8343, 0.0587], ["Ga", 0.5001, 0.3332, 0.0582], ["Ga", 0.6666, 0.6649, 0.0594], ["Ga", 0.8362, 0.0027, 0.0583], ["Ga", 0.6658, 0.1675, 0.0572], ["Ga", 0.832, 0.4989, 0.0577], ["Ga", 0.0004, 0.833, 0.0582], ["Ga", 0.9988, 0.3324, 0.058], ["N", 0.0, 0.5, 0.0728], ["N", 0.1667, 0.8333, 0.0728], ["N", 0.0, 0.0, 0.0728], ["N", 0.1667, 0.3333, 0.0728], ["N", 0.3333, 0.6667, 0.0728], ["N", 0.3333, 0.1667, 0.0728], ["N", 0.5, 0.5, 0.0728], ["N", 0.6667, 0.8333, 0.0728], ["N", 0.5, 0.0, 0.0728], ["N", 0.6667, 0.3333, 0.0728], ["N", 0.8333, 0.6667, 0.0728], ["N", 0.8333, 0.1667, 0.0728], ["Ga", 0.0, 0.5, 0.1168], ["Ga", 0.1667, 0.8333, 0.1168], ["Ga", 0.0, 0.0, 0.1168], ["Ga", 0.1667, 0.3333, 0.1168], ["Ga", 0.3333, 0.6667, 0.1168], ["Ga", 0.3333, 0.1667, 0.1168], ["Ga", 0.5, 0.5, 0.1168], ["Ga", 0.6667, 0.8333, 0.1168], ["Ga", 0.5, 0.0, 0.1168], ["Ga", 0.6667, 0.3333, 0.1168], ["Ga", 0.8333, 0.6667, 0.1168], ["Ga", 0.8333, 0.1667, 0.1168], ["N", 0.1667, 0.6667, 0.1312], ["N", 0.3333, 1.0, 0.1312], ["N", 0.1667, 0.1667, 0.1312], ["N", 0.3333, 0.5, 0.1312], ["N", 0.5, 0.8333, 0.1312], ["N", 0.5, 0.3333, 0.1312], ["N", 0.6667, 0.6667, 0.1312], ["N", 0.8333, 1.0, 0.1312], ["N", 0.6667, 0.1667, 0.1312], ["N", 0.8333, 0.5, 0.1312], ["N", 0.0, 0.8333, 0.1312], ["N", 1.0, 0.3333, 0.1312], ["Ga", 0.1667, 0.6667, 0.1752], ["Ga", 0.3333, 1.0, 0.1752], ["Ga", 0.1667, 0.1667, 0.1752], ["Ga", 0.3333, 0.5, 0.1752], ["Ga", 0.5, 0.8333, 0.1752], ["Ga", 0.5, 0.3333, 0.1752], ["Ga", 0.6667, 0.6667, 0.1752], ["Ga", 0.8333, 1.0, 0.1752], ["Ga", 0.6667, 0.1667, 0.1752], ["Ga", 0.8333, 0.5, 0.1752], ["Ga", 0.0, 0.8333, 0.1752], ["Ga", 1.0, 0.3333, 0.1752], ["N", 0.0, 0.5, 0.1896], ["N", 0.1667, 0.8333, 0.1896], ["N", 0.0, 0.0, 0.1896], ["N", 0.1667, 0.3333, 0.1896], ["N", 0.3333, 0.6667, 0.1896], ["N", 0.3333, 0.1667, 0.1896], ["N", 0.5, 0.5, 0.1896], ["N", 0.6667, 0.8333, 0.1896], ["N", 0.5, 0.0, 0.1896], ["N", 0.6667, 0.3333, 0.1896], ["N", 0.8333, 0.6667, 0.1896], ["N", 0.8333, 0.1667, 0.1896], ["Ga", 0.0, 0.5, 0.2336], ["Ga", 0.1667, 0.8333, 0.2336], ["Ga", 0.0, 0.0, 0.2336], ["Ga", 0.1667, 0.3333, 0.2336], ["Ga", 0.3333, 0.6667, 0.2336], ["Ga", 0.3333, 0.1667, 0.2336], ["Ga", 0.5, 0.5, 0.2336], ["Ga", 0.6667, 0.8333, 0.2336], ["Ga", 0.5, 0.0, 0.2336], ["Ga", 0.6667, 0.3333, 0.2336], ["Ga", 0.8333, 0.6667, 0.2336], ["Ga", 0.8333, 0.1667, 0.2336], ["N", 0.1667, 0.6667, 0.248], ["N", 0.3333, 1.0, 0.248], ["N", 0.1667, 0.1667, 0.248], ["N", 0.3333, 0.5, 0.248], ["N", 0.5, 0.8333, 0.248], ["N", 0.5, 0.3333, 0.248], ["N", 0.6667, 0.6667, 0.248], ["N", 0.8333, 1.0, 0.248], ["N", 0.6667, 0.1667, 0.248], ["N", 0.8333, 0.5, 0.248], ["N", 0.0, 0.8333, 0.248], ["N", 1.0, 0.3333, 0.248], ["H", 0.3333, 1.0, 0.2709], ["H", 0.1667, 0.1667, 0.2709], ["H", 0.3333, 0.5, 0.2709], ["H", 0.5, 0.8333, 0.2709], ["H", 0.6667, 0.6667, 0.2709], ["H", 0.6667, 0.1667, 0.2709], ["H", 0.8333, 0.5, 0.2709], ["H", 0.0, 0.8333, 0.2709], ["H", 1.0, 0.3333, 0.2709], ["O", 0.9912, 0.7823, 0.8468], ["O", 0.9423, 0.4922, 0.8512], ["Zr", 0.6354, 0.1078, 0.7547], ["O", 0.8468, 0.6127, 0.9043], ["Zr", 0.9984, 0.7941, 0.9302], ["O", 0.6953, 0.8463, 0.673], ["O", 0.8914, 0.351, 0.8993], ["Mg", 0.869, 0.3659, 0.8129], ["O", 0.6971, 0.3416, 0.6691], ["O", 0.4806, 0.5955, 0.9023], ["Zr", 0.3221, 0.4906, 0.9339], ["N", 0.278, 0.4096, 0.7245], ["O", 0.7848, 0.8648, 0.8425], ["O", 0.6622, 0.2471, 0.7233], ["Zr", 0.7676, 0.0409, 0.8155], ["O", 0.2387, 0.3832, 0.8466], ["O", 0.5709, 0.7169, 0.7338], ["O", 0.0265, 0.0113, 0.6739], ["N", 0.1871, 0.5335, 0.9102], ["Mg", 0.7533, 0.8744, 0.7571], ["Zr", 0.5618, 0.311, 0.8075], ["O", 0.0616, 0.5092, 0.7969], ["O", 0.61, 0.1957, 0.9035], ["Zr", 0.6645, 0.593, 0.9268], ["Zr", 0.4236, 0.93, 0.8157], ["O", 0.7858, 0.7487, 0.785], ["Zr", 0.7542, 0.3977, 0.8783], ["O", 0.7351, 0.9971, 0.8935], ["O", 0.2436, 0.6693, 0.7306], ["Zr", 0.1703, 0.4927, 0.7008], ["O", 0.2874, 0.0803, 0.906], ["O", 0.8217, 0.6884, 0.9592], ["O", 0.5891, 0.4975, 0.7887], ["O", 0.6808, 0.2883, 0.8408], ["Zr", 0.9741, 0.885, 0.8084], ["O", 0.9946, 0.4826, 0.9604], ["O", 0.1498, 0.7952, 0.9581], ["Zr", 0.3262, 0.8554, 0.6982], ["O", 0.0088, 0.7234, 0.7916], ["N", 0.8099, 0.1955, 0.785], ["Zr", 0.0115, 0.8116, 0.7043], ["O", 0.5374, 0.5003, 0.672], ["O", 0.6027, 0.9068, 0.7825], ["O", 0.369, 0.2706, 0.7839], ["Zr", 0.9728, 0.3213, 0.9375], ["O", 0.9039, 0.017, 0.788], ["Mg", 0.166, 0.9453, 0.8724], ["O", 0.156, 0.3211, 0.9588], ["O", 0.1489, 0.8147, 0.6719], ["Zr", 0.7862, 0.5803, 0.7638], ["O", 0.3615, 0.2085, 0.6716], ["Zr", 0.1583, 0.1387, 0.9274], ["Zr", 0.9808, 0.222, 0.7587], ["Zr", 0.5816, 0.7992, 0.8765], ["O", 0.3226, 0.1879, 0.9602], ["O", 0.0159, 0.9506, 0.901], ["O", 0.3158, 0.675, 0.6745], ["Zr", 0.6354, 0.0527, 0.9249], ["O", 0.4074, 0.2785, 0.8411], ["O", 0.7274, 0.7626, 0.901], ["Mg", 0.3059, 0.0778, 0.7598], ["O", 0.5085, 0.5371, 0.9596], ["N", 0.4903, 0.1068, 0.7875], ["O", 0.4658, 0.9899, 0.6715], ["Zr", 0.0776, 0.4162, 0.8729], ["N", 0.6322, 0.4992, 0.7282], ["O", 0.8411, 0.1625, 0.6724], ["O", 0.6618, 0.5394, 0.8499], ["O", 0.3813, 0.2351, 0.7285], ["Zr", 0.266, 0.7439, 0.9249], ["O", 0.081, 0.0544, 0.8448], ["Zr", 0.2191, 0.2273, 0.7009], ["O", 0.4862, 0.6345, 0.8441], ["Zr", 0.4688, 0.2372, 0.9262], ["O", 0.1695, 0.3383, 0.6709], ["O", 0.1564, 0.026, 0.7908], ["O", 0.2631, 0.8917, 0.8418], ["O", 0.3387, 0.3327, 0.9115], ["O", 0.3348, 0.6608, 0.9596], ["Mg", 0.1069, 0.6621, 0.762], ["O", 0.4693, 0.9292, 0.7335], ["Mg", 0.8192, 0.7151, 0.8682], ["O", 0.0404, 0.1235, 0.7259], ["Mg", 0.8399, 0.3242, 0.6949], ["N", 0.2969, 0.7457, 0.7939], ["O", 0.0092, 0.4779, 0.6733], ["Zr", 0.4294, 0.751, 0.7573], ["N", 0.0513, 0.2255, 0.9025], ["Zr", 0.6622, 0.6671, 0.6984], ["O", 0.912, 0.1902, 0.8454], ["O", 0.1358, 0.7815, 0.9009], ["Mg", 0.6331, 0.6558, 0.8156], ["Zr", 0.2186, 0.2099, 0.8168], ["O", 0.2052, 0.9231, 0.7257], ["O", 0.5856, 0.4155, 0.8994], ["Zr", 0.4518, 0.4526, 0.8667], ["Zr", 0.8593, 0.018, 0.6956], ["O", 0.5765, 0.9354, 0.8422], ["O", 0.4632, 0.846, 0.9055], ["N", 0.802, 0.1477, 0.9551], ["O", 0.842, 0.6885, 0.6741], ["Zr", 0.0978, 0.6869, 0.8298], ["O", 0.6236, 0.3473, 0.9573], ["O", 0.2075, 0.599, 0.8491], ["O", 0.991, 0.3617, 0.7277], ["O", 0.481, 0.9985, 0.956], ["Zr", 0.9311, 0.0598, 0.8761], ["Zr", 0.5534, 0.3242, 0.6982], ["O", 0.0318, 0.9807, 0.9583], ["O", 0.8462, 0.8352, 0.7213], ["O", 0.7818, 0.0508, 0.7344], ["O", 0.1416, 0.3118, 0.7909], ["Zr", 0.4368, 0.4329, 0.753], ["Zr", 0.2456, 0.5241, 0.8099], ["O", 0.7611, 0.4169, 0.7861], ["O", 0.9548, 0.6505, 0.7333], ["O", 0.4017, 0.572, 0.7806]]}, "definitions": "The barrier for holes is the channel's valence edge less the insulator's, and that for electrons is the insulator's conduction edge less the channel's. By our own rule, the glass's valence edge passes over one filled level for every 20 anions, which in oxides usually puts it 0.2 to 0.7 eV under the highest, and with nitrogen can put it further. Its conduction edge passes over up to as many empty levels that are spread over fewer than ten atoms.", "run_times": ["r²SCAN and HSE06 on the channel's crystal (4 atoms): 11 s on 16 vCPUs (Intel Xeon).", "melt, quench and vibrations of the glass with PET-MAD, 6 runs (106 atoms): 839 to 1,718 s each on 4 vCPUs (AMD EPYC, Intel Xeon).", "r²SCAN relaxation of the glass in the DFT code, 6 runs (106 atoms): 170 to 974 s each on 16 vCPUs (AMD EPYC, Intel Xeon).", "levels of the glass in the DFT code, once with HSE06 and twice with dielectric-dependent PBE0, 6 runs (106 atoms): 231 to 317 s each on 16 vCPUs (AMD EPYC).", "melt and quench of the insulator on the channel with PET-MAD, 10 runs (285 atoms): 745 to 1,762 s each on 16 vCPUs (AMD EPYC, Intel Xeon).", "r²SCAN relaxation of the stack in the DFT code, 10 runs (375 atoms): 302 to 993 s each on 16 vCPUs (AMD EPYC, Intel Xeon)."]}